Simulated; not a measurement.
{"formula": "Ba2CrTaS6", "space_group": "R-3m", "property": "magnetic ground state among collinear orders", "method": {"name": "r²SCAN", "program": "dft", "known_error": "On insulators without a U in our tests, it told rightly whether a magnet has a net moment or is an antiferromagnet in 124 of 135, missed measured ordered moments by 0.4 μB on average, and gave an order to 9 of 22 that really have none. Its competing phases and elements may have used one too. Put on one zero, their energies agreed within 0.13 meV per atom in nine of ten, but about one magnetic run in fifty ended in another state."}, "notes": ["The moments are spins alone, and a site's is that within a sphere whose radius is about 0.4 of its atom's shortest bond.", "A label such as S1 counts that element's sites, in the structure's order.", "The values with spin–orbit coupling rest on a further run, with no atom moved and the spins started along c. All the others leave it out."], "caution": "Some of these results are doubtful; see the notes after them.", "values": {"magnetic_order": "antiferromagnetic", "kind_of_order_is_decided_in_this_method": true, "net_moment_μB_per_formula_unit": 0.0, "site_moments_μB": {"Cr": [2.62, -2.62], "S1": [0.03, -0.03]}, "with_spin_orbit": {"sizes_of_spin_moments_μB": {"Cr": 2.62}}, "without_it_on_the_same_k_points": {"sizes_of_spin_moments_μB": {"Cr": 2.62}}, "list_of_orders": [{"order": "the ground state's order (spins opposed in all of the Cr–Cr pairs at 5.86 Å and 2/3 at 6.83 Å)", "energy_meV_per_magnetic_atom": -29}, {"order": "spins opposed in all of the Cr–Cr pairs at 5.86 Å and 5/9 at 6.83 Å", "energy_meV_per_magnetic_atom": -26}, {"order": "spins opposed in none of the Cr–Cr pairs at 5.86 Å and 2/3 at 6.83 Å", "energy_meV_per_magnetic_atom": -24}, {"order": "spins opposed in all of the Cr–Cr pairs at 5.86 Å and 1/3 at 6.83 Å", "energy_meV_per_magnetic_atom": -24}, {"order": "parallel spins", "energy_meV_per_magnetic_atom": 0}]}, "structure": {"cell": {"a": 6.83, "c": 34.289}, "sites": [["Ba", "6c", 0, 0, 0.1204], ["Ba", "6c", 0, 0, 0.2938], ["Cr", "6c", 0, 0, 0.4146], ["Ta", "3a", 0, 0, 0], ["Ta", "3b", 0, 0, 0.5], ["S", "18h", 0.1628, 0.8372, 0.4564], ["S", "18h", 0.1666, 0.8334, 0.6256]], "relaxed_in": "r²SCAN", "starting_structure": "a calculated one from the Alexandria database"}, "ground_state": {"method": "r²SCAN", "program": "dft", "energy_above_hull_meV_per_atom": 29}, "notes_on_the_results": {"notes": ["By their coarse meshes of k-points, the list's energies can be several meV off.", "Spins are opposed in all of the Cr–Cr pairs at 5.86 Å and in 2/3 at 6.83 Å. The spins form (101) layers 1.0 to 4.8 Å apart, two up and two down.", "This is the lowest state found from nine collinear starts. The list's distances and energies, per Cr, are from rougher runs with fewer k-points, on the structure relaxed from parallel spins. With the full k-points, and relaxed only where that promised a gain, this state lies 29 meV per Cr below parallel spins. Relaxing this order promised next to no gain, so its structure is the one to which the parallel start relaxed. The list leaves out further states, from −19.6 up.", "Without a U, the gap in r²SCAN of a compound with moments on an open d shell can be several times too narrow."]}}